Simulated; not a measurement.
{"formula": "C2H6MgO6", "space_group": "P2_1/c", "property": "electric field gradients and quadrupole couplings", "method": {"name": "r²SCAN+rVV10", "program": "dft", "known_error": "In our tests on 74 crystals, 83 quadrupole couplings of various elements lay typically 10% from the measured ones, and within 25% four times in five, though small ones can be far off."}, "notes": ["The gradients are for atoms at rest. Vzz is the tensor's principal value of largest size. A coupling is the size of eQVzz/h, for the isotope's tabulated quadrupole moment Q (Stone, IAEA, INDC(NDS)-0833, 2021). A site's number counts its element's sites in the structure's order.", "Our tests had no ²H. Where water or a CH₃, NH₃ or NH₄ group turns, a measured coupling is an average, and can be far smaller.", "The remaining notes are on the crystal's structure and ground state.", "The gap in r²SCAN+rVV10 is typically 20 to 30% too narrow, by our tests."], "caution": "Some of these results are doubtful; see the notes after them.", "values": {"sites": {"Mg1": {"Vzz_1e21_V_per_m2": 1.03, "asymmetry": 0.21, "Vzz_axis": "at 87° to its shortest bond (to O)", "isotope": "25Mg", "quadrupole_coupling_size_MHz": 4.96, "highest_NQR_line_MHz": 1.47}, "Mg2": {"Vzz_1e21_V_per_m2": -0.41, "asymmetry": 0.84, "Vzz_axis": "towards a neighbouring O", "isotope": "25Mg", "quadrupole_coupling_size_MHz": 1.99, "highest_NQR_line_MHz": 0.539}, "H1": {"Vzz_1e21_V_per_m2": 3.28, "asymmetry": 0.14, "isotope": "2H", "quadrupole_coupling_size_MHz": 0.226, "highest_NQR_line_MHz": 0.178}, "H2": {"Vzz_1e21_V_per_m2": 2.46, "asymmetry": 0.06, "isotope": "2H", "quadrupole_coupling_size_MHz": 0.17, "highest_NQR_line_MHz": 0.13}, "H3": {"Vzz_1e21_V_per_m2": 3.47, "asymmetry": 0.14, "isotope": "2H", "quadrupole_coupling_size_MHz": 0.24, "highest_NQR_line_MHz": 0.188}, "H4": {"Vzz_1e21_V_per_m2": 3.23, "asymmetry": 0.11, "isotope": "2H", "quadrupole_coupling_size_MHz": 0.223, "highest_NQR_line_MHz": 0.173}, "H5": {"Vzz_1e21_V_per_m2": 3.34, "asymmetry": 0.11, "isotope": "2H", "quadrupole_coupling_size_MHz": 0.231, "highest_NQR_line_MHz": 0.18}, "H6": {"Vzz_1e21_V_per_m2": 2.54, "asymmetry": 0.05, "isotope": "2H", "quadrupole_coupling_size_MHz": 0.176, "highest_NQR_line_MHz": 0.134}, "C1": {"Vzz_1e21_V_per_m2": 4.41, "asymmetry": 0.57}, "C2": {"Vzz_1e21_V_per_m2": 4.4, "asymmetry": 0.49}, "O1": {"Vzz_1e21_V_per_m2": -12.0, "asymmetry": 0.59, "isotope": "17O", "quadrupole_coupling_size_MHz": 7.4, "highest_NQR_line_MHz": 2.09}, "O2": {"Vzz_1e21_V_per_m2": -13.9, "asymmetry": 0.71, "isotope": "17O", "quadrupole_coupling_size_MHz": 8.62, "highest_NQR_line_MHz": 2.39}, "O3": {"Vzz_1e21_V_per_m2": -12.5, "asymmetry": 0.85, "isotope": "17O", "quadrupole_coupling_size_MHz": 7.74, "highest_NQR_line_MHz": 2.1}, "O4": {"Vzz_1e21_V_per_m2": -11.5, "asymmetry": 0.69, "isotope": "17O", "quadrupole_coupling_size_MHz": 7.14, "highest_NQR_line_MHz": 1.99}, "O5": {"Vzz_1e21_V_per_m2": -11.8, "asymmetry": 0.57, "isotope": "17O", "quadrupole_coupling_size_MHz": 7.33, "highest_NQR_line_MHz": 2.08}, "O6": {"Vzz_1e21_V_per_m2": -12.2, "asymmetry": 0.59, "isotope": "17O", "quadrupole_coupling_size_MHz": 7.56, "highest_NQR_line_MHz": 2.14}}}, "structure": {"cell": {"a": 8.512, "b": 6.947, "c": 9.375, "beta": 98.28}, "sites": [["Mg", "2a", 0, 0, 0], ["Mg", "2d", 0.5, 0, 0.5], ["H", "4e", 0.0376, 0.1544, 0.275], ["H", "4e", 0.165, 0.0385, 0.622], ["H", "4e", 0.2057, 0.1036, 0.2348], ["H", "4e", 0.2638, 0.6188, 0.4506], ["H", "4e", 0.2947, 0.1015, 0.9865], ["H", "4e", 0.3997, 0.7361, 0.7402], ["C", "4e", 0.1683, 0.6024, 0.0687], ["C", "4e", 0.4815, 0.209, 0.2178], ["O", "4e", 0.0584, 0.7193, 0.0813], ["O", "4e", 0.0935, 0.116, 0.1948], ["O", "4e", 0.2206, 0.0116, 0.9309], ["O", "4e", 0.2829, 0.6368, 0.0005], ["O", "4e", 0.413, 0.1032, 0.298], ["O", "4e", 0.4228, 0.2423, 0.5921]], "relaxed_in": "r²SCAN+rVV10", "starting_structure": "a calculated one from the Materials Project"}, "ground_state": {"method": "r²SCAN+rVV10", "program": "dft", "energy_above_hull_meV_per_atom": 77, "magnetic_order": "none"}, "notes_on_the_results": {"notes": ["Where the asymmetry is near 1, Vzz's sign and axis say little."]}, "run_times": {"this_property": ["r²SCAN+rVV10 single point with electric field gradients (60 atoms, 72 k-points): 19 s on 16 vCPUs (AMD EPYC)."]}}